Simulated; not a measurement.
{"formula": "Sc2NiGa5", "space_group": "I4/mmm", "property": "Bader charges", "method": {"name": "r²SCAN, with Bader's analysis of the density", "program": "our DFT code", "known_error": "In our tests on over 100 crystals, our DFT code's and VASP's mean charges of an element differed by 0.01 e in the median, and by about 0.3 e at most, in perchlorates, where our DFT code's match a calculation with all the electrons."}, "notes": ["A Bader charge is not an oxidation state: in a salt it's usually smaller, and in an alloy it also counts how the atoms share the space.", "Our own script averages the atoms' charges, and gives any maximum of the density on a bond between two like atoms of a non-metal or metalloid to those atoms.", "Electrons between the atoms, as in an electride, count as an atom's unless the density has a maximum there."], "caution": "The crystal's structure or ground state is in some doubt; see the notes after the results.", "values": {"mean_charges_e": {"Sc": 1.43, "Ni": -0.6, "Ga": -0.45}, "mean_basin_volumes_Å3": {"Sc": 10.8, "Ni": 16.5, "Ga": 17.9}}, "structure": {"cell": {"a": 5.648, "c": 8.005}, "sites": [["Sc", "4c", 0, 0.5, 0], ["Ni", "2a", 0, 0, 0], ["Ga", "2b", 0, 0, 0.5], ["Ga", "8f", 0.25, 0.25, 0.25]], "relaxed_in": "r²SCAN", "starting_structure": "a calculated one from the Alexandria database"}, "ground_state": {"method": "r²SCAN", "program": "our DFT code", "energy_above_hull_meV_per_atom": 113, "magnetic_order": "antiferromagnetic", "kind_of_order_is_decided_in_this_method": false}, "notes_on_the_results": {"notes": ["The remaining notes are on the crystal's structure and ground state.", "The magnetic order is undecided, since the lowest states are too close to rank with confidence. Only some starts reach its moments, and DFT often gives such a metal moments that the real one lacks, so this one's may not be real."]}, "run_times": {"this_property": ["Our DFT code, r²SCAN single point with Bader charges (16 atoms, 392 k-points, spin-polarised): 35 s on 16 vCPUs (AMD EPYC)."]}}